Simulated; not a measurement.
{"material": "amorphous Sn₄₂Si₂₄Zr₂₀In₁₄ oxide", "nominal_atomic_percent": {"In": 4.78, "O": 65.87, "Si": 8.19, "Sn": 14.33, "Zr": 6.83}, "how_its_cells_were_made": "The learned potential PET-MAD-S 1.6 cooled 6 melts of about 98 atoms (starting temperature 3400 to 4400 K) at 75 to 96 K/ps, with its pressure corrected to DFT's, to 45% of their starting temperature, and then to 300 K in a few ps. VASP, in r²SCAN+rVV10 without spin, then relaxed each glass's atoms and volume at 0 K. Springs kept the hot anions from pairing. So fast a quench leaves more disorder than a real glass has, and the composition may really crystallise or unmix.", "cell": "Number 4 of 6. One cell's values scatter about the glass's.", "atoms_in_the_cell": {"In": 4, "O": 64, "Si": 8, "Sn": 14, "Zr": 7}, "structure": {"method": "A learned potential's quench, last relaxed in r²SCAN+rVV10 by our DFT code.", "cubic_cell_side_angstrom": 10.697, "positions_angstrom": {"In": [[6.35, 0.6, 9.96], [7.05, 7.91, 9.27], [6.57, 0.28, 6.25], [3.95, 8.52, 10.68]], "O": [[4.77, 4.72, 7.22], [4.62, 4.21, 4.43], [3.96, 2.22, 3.39], [10.49, 1.32, 7.0], [1.95, 8.81, 4.17], [1.57, 3.14, 2.42], [0.64, 2.66, 4.78], [7.67, 9.68, 4.88], [0.23, 0.72, 9.93], [5.38, 0.85, 8.05], [6.32, 5.89, 5.24], [2.05, 9.35, 9.87], [5.05, 9.46, 6.18], [3.79, 3.68, 0.83], [10.67, 7.11, 9.97], [6.68, 7.57, 0.61], [10.17, 4.01, 6.61], [4.96, 8.06, 3.31], [8.63, 7.51, 7.97], [2.23, 3.62, 8.98], [2.84, 0.28, 5.61], [8.66, 2.24, 5.33], [10.48, 10.4, 1.9], [6.32, 4.4, 1.19], [2.24, 0.59, 8.12], [7.17, 5.71, 9.98], [10.63, 3.38, 0.26], [5.37, 1.86, 5.64], [2.99, 5.66, 3.08], [6.72, 6.31, 2.65], [8.57, 8.25, 2.9], [5.01, 8.79, 8.97], [8.74, 6.71, 5.53], [7.41, 4.71, 7.29], [6.7, 2.64, 3.58], [5.69, 3.35, 9.54], [7.91, 9.89, 9.79], [2.1, 5.18, 5.64], [5.56, 1.83, 0.85], [8.74, 4.33, 3.74], [3.23, 9.49, 1.66], [1.6, 5.27, 0.72], [5.08, 10.54, 3.38], [10.64, 9.55, 7.99], [2.19, 8.69, 6.96], [2.61, 1.2, 0.05], [9.14, 1.86, 2.82], [2.89, 2.99, 6.31], [7.48, 10.58, 2.15], [10.58, 8.68, 5.57], [2.13, 0.53, 2.84], [0.46, 6.57, 7.15], [8.03, 1.89, 9.18], [3.72, 7.26, 5.39], [9.4, 4.72, 9.03], [8.78, 5.79, 1.31], [5.98, 7.0, 7.52], [5.39, 9.99, 0.69], [10.53, 0.21, 4.46], [1.38, 7.48, 1.74], [2.91, 6.66, 8.37], [3.85, 6.71, 0.87], [0.19, 6.35, 3.89], [8.24, 10.36, 7.23]], "Si": [[2.49, 6.31, 1.61], [5.25, 2.71, 4.25], [1.76, 0.29, 9.65], [10.17, 2.56, 5.98], [6.06, 5.55, 6.78], [5.3, 3.4, 0.42], [7.07, 5.91, 0.99], [8.29, 2.83, 3.83]], "Sn": [[9.34, 5.68, 7.22], [2.81, 4.72, 7.51], [4.96, 6.16, 3.85], [3.75, 1.39, 7.04], [1.93, 3.27, 0.25], [10.32, 5.34, 0.05], [8.75, 8.62, 6.3], [1.08, 7.92, 8.58], [7.55, 3.88, 9.15], [1.4, 9.34, 2.31], [0.44, 1.58, 2.99], [4.18, 7.96, 7.32], [9.35, 0.3, 8.81], [8.98, 10.22, 3.32]], "Zr": [[1.37, 7.1, 5.26], [0.96, 10.37, 6.24], [3.91, 9.41, 4.52], [4.06, 0.7, 1.86], [2.49, 3.74, 4.21], [8.94, 6.3, 3.51], [6.51, 8.88, 2.2]]}}, "density": {"method": "The volume that VASP's r²SCAN+rVV10 gave after the learned potential's quench.", "known_error": "It was 4% from the measured density (root mean square) in 45 oxide glasses and dense films.", "g_per_cm3": 5.44}, "thermal_conductivity": {"method": "Calculated by the harmonic theory of Allen and Feldman, in r²SCAN+rVV10 without spin, by our plane-wave PAW DFT code. That relaxed the cell's atoms again at its volume, to 0.003 eV/Å, and found its force constants by perturbation theory, at 500 eV and Γ. They were interpolated to 4×4×4 wavevectors, with the long-ranged forces of the Born charges. A mode's diffusivity sums its couplings to the others by the heat flux, and we gave that sum's delta function a Gaussian's standard deviation of 1.2 meV, which is four spacings of the lower half of the modes. The modes have Bose–Einstein statistics, and the structure is frozen at every temperature. Anharmonicity, the long free paths of sound waves, any electrons' heat and a film's interfaces are left out.", "known_error": "It usually reads low, and it failed its check on films. For about 55 bulk oxide glasses at room temperature, it gave a median 0.8 of the measured value, and 0.65 to 1.1 for eight in ten. About a quarter of those were measured as diffusivities, which we multiplied by our own heat capacities. For 19 oxide and nitride films the median was 0.8 too, but that range was 0.5 to 1.6, and it predicted the changes between one laboratory's films no better than assuming none. In–Zn and In–Ga–Zn oxides read 0.45 to 0.75, and no oxide of Hf or Zr could be checked. Other temperatures are nearly unchecked, and the cold values can be much lower still, as Si₃N₄'s was at 100 K.", "at_300_k_w_per_m_k": 0.769, "along_x_y_and_z_at_300_k_w_per_m_k": [0.799, 0.811, 0.697], "by_temperature_w_per_m_k": {"100 K": 0.412, "150 K": 0.554, "200 K": 0.652, "250 K": 0.72, "300 K": 0.769, "400 K": 0.83, "500 K": 0.864, "600 K": 0.884}}, "dielectric_response": {"method": "Perturbation theory in r²SCAN+rVV10 by our DFT code, on a shifted 2×2×2 mesh, with the ions' part from the harmonic modes at Γ. One soft mode can dominate that part in a cell.", "known_error": "These weren't themselves checked against measurements. In 356 oxide cells both constants were a median 2% above those of a method in VASP, whose static constant erred by about 25% against measured oxides. That one was 1.6 to 1.8 times too high for five of nine films with much La or Zr, and only 0.4 to 0.6 of the four highest measured constants, those of Nb₂O₅, SrTa₂O₆, LaLuO₃ and a bismuth borate.", "electronic_dielectric_constant": 3.87, "static_dielectric_constant": 13.1, "mean_born_charges_e": {"In": 3.36, "O": -2.06, "Si": 3.51, "Sn": 4.01, "Zr": 4.93}}, "run_times": ["r²SCAN+rVV10 relaxation, perturbation theory with a field and Allen–Feldman sums in our DFT code (97 atoms): 503 s on 16 vCPUs (AMD EPYC)."]}